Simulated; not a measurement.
{"formula": "OsSe2", "space_group": "Pa-3", "property": "relaxed structure and ground state", "method": {"name": "BLYP", "program": "dft", "in_general": "The crystal is relaxed with density functional theory in a plane-wave PAW code, using BLYP, a GGA functional, with spin. DFT starts from a learned potential's guess (PET-MAD or PET-OMat) where that lies near the starting structure, and from the starting structure too where the guess goes far. A few collinear magnetic orders are tried wherever a moment survives, and the relaxation keeps the starting symmetry unless such an order lowers it. All this is at 0 K, for perfectly ordered crystals, without zero-point energy, spin–orbit coupling, a Hubbard U or long-range dispersion forces."}, "structure": {"cell": {"a": 6.136}, "sites": [["Os", "4a", 0, 0, 0], ["Se", "8c", 0.3771, 0.3771, 0.3771]], "relaxed_in": "BLYP", "starting_structure": "a measured one from the Crystallography Open Database", "before_relaxation": {"space_group": "Pa-3", "cell": {"a": 5.946}, "sites": [["Os", "4a", 0, 0, 0], ["Se", "8c", 0.382, 0.382, 0.382]]}}, "values": {"volume_Å3_per_atom": 19.25, "density_g_per_cm3": 10.01, "formation_energy_eV_per_atom": -0.078, "band_gap_eV": 0.0, "magnetic_order": "none"}, "measured": ["Measured at an unlisted temperature: a = 5.946 Å (Stassen and Heyding, Canadian Journal of Chemistry, 1968; COD 9012407). The relaxed volume is 9.9% larger. In the measured cell, the relaxed fractional coordinates put every atom within 0.05 Å of its measured place. One Se atom's nearest Se in the measured crystal lies at 2.43 Å, and in the relaxed one those two lie 2.61 Å apart. Either the calculation or the measurement may be at fault, since published coordinates are often much less sure than the cell."], "notes_on_the_results": {"notes": ["Relaxed OsSe₂: space group Pa-3, 12 atoms in the primitive cell, 19.25 Å³ per atom, 10.01 g/cm³", "Neighbours: Os has 6 Se at 2.55 Å [OsSe₆ octahedron, angles 85 to 95°]. Se has 3 Os at 2.55 Å and 1 Se at 2.61 Å.", "Formation energy: −0.078 eV per atom, from hcp Os (space group P6_3/mmc) and trigonal Se (space group P3_121).", "Magnetism: no moments. No lower state came from starting with parallel spins.", "Band gap (BLYP): none, as the valence and conduction bands overlap, by at least 0.15 eV. The density of states at the Fermi level, averaged over about 0.1 eV, is 0.04 per eV per atom."]}, "run_times": {"this_calculation": ["BLYP single point, 5 runs (12 atoms): from 5 s (128 k-points, light settings) to 10 s (128 k-points, spin-polarised, light settings) on 4 vCPUs (AMD EPYC), summing to 42 s.", "BLYP relaxation (12 atoms, 250 k-points, 5 steps): 17 s on 4 vCPUs (AMD EPYC).", "BLYP single point with band energies, 2 runs (12 atoms, 250 k-points): 8 s (bands at 9 k-points) and 12 s (bands at 69 k-points) on 4 vCPUs (AMD EPYC).", "BLYP single point with band energies (12 atoms, 250 k-points, bands at 196 k-points): 9 s on 16 vCPUs (AMD EPYC).", "Together these used 7.7 vCPU-minutes."]}}